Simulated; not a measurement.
{"formula": "CeRhIn5", "space_group": "P4/mmm", "property": "relaxed structure and formation energy", "method": {"name": "r²SCAN", "program": "dft", "known_error": "On alloys and other crystals with few anions or none in our tests, it missed measured formation enthalpies by 0.05 eV per atom and volumes by 1.5% on average."}, "notes": ["A learned potential took the relaxation's first steps, and DFT finished it. No distortion of lower symmetry was looked for, except any that an order of spins or orbitals brings, so the crystal may be unstable against one.", "The hull is built from a list of measured and predicted phases of these elements, in the same method. Most of those were relaxed by a learned potential and then loosely by DFT, which in a few left the potential's cell as it was.", "In our tests the cohesive energies of 22 transition metals missed by 0.4 eV per atom on average, and a compound carries its elements' errors in proportion.", "The states at the Fermi level are averaged over about 0.1 eV.", "A label such as In1 counts that element's sites, in the structure's order.", "The formation energy is relative to fcc Ce, fcc Rh and tetragonal In.", "Our list of phases has no other structure of this formula, so none was compared.", "r²SCAN leaves the 4f electron of trivalent Ce at the Fermi level, which can make an insulator a metal. A partly filled 4f shell has several states in r²SCAN, and a calculation can end in one that is up to 0.1 eV per atom above the lowest.", "r²SCAN can give a metal moments that are too large, or that the real one lacks, and can choose the wrong order.", "The moment on Ce is the spin alone, without the orbital moment, which opposes the spin and is usually larger."], "values": {"formation_energy_eV_per_atom": -0.569, "energy_above_hull_meV_per_atom": 0, "cohesive_energy_eV_per_atom": 3.63, "band_gap_eV": 0.0, "states_at_fermi_level_per_eV_per_atom": 0.49, "unenhanced_sommerfeld_coefficient_mJ_per_K2_per_mol_of_atoms": 1.15, "density_g_per_cm3": 8.21, "volume_Å3_per_atom": 23.62, "magnetic_order": "antiferromagnetic", "kind_of_order_is_decided_in_this_method": true, "net_moment_μB_per_formula_unit": 0.0, "dimensions_of_bonding": 3, "is_polar": false, "nearest_neighbours_Å": {"Rh–In": 2.76, "In–In": 2.94, "Ce–In": 3.28}, "neighbours": {"Ce": "12 In (8 at 3.28 and 4 at 3.31 Å)", "Rh": "8 In at 2.76 Å [cube]", "In1": "8 In at 3.28 Å and 4 Ce at 3.31 Å [cuboctahedron]", "In2": "2 Rh at 2.76 Å, 7 In (1 at 2.94, 2 at 3.28 and 4 at 3.31 Å) and 2 Ce at 3.28 Å"}, "shortest_distances_of_other_pairs_Å": {"Ce–Rh": 3.77}, "lowest_mixture_of_other_formulas": [{"formula": "Ce2RhIn8", "space_group": "P4/mmm", "share_of_atoms": 0.786, "formation_energy_eV_per_atom": -0.568, "structure_is_from": "the Materials Project"}, {"formula": "RhIn3", "space_group": "P4_2/mnm", "share_of_atoms": 0.127, "formation_energy_eV_per_atom": -0.392, "structure_is_from": "the Materials Project"}, {"formula": "Rh5In6", "space_group": "P-3m1", "share_of_atoms": 0.087, "formation_energy_eV_per_atom": -0.512, "structure_is_from": "our own calculations"}], "energy_above_that_mixture_meV_per_atom": -28}, "measured": ["The measured magnetic order of its Ce atoms is antiferromagnetic, helical, k = (1/2, 1/2, 0.297), at 1.4 K, by neutron diffraction, on a single crystal (Bao et al., arXiv:cond-mat/0010196, 2000).", "The measured ordered moment of its Ce atoms is 0.54 μB, at 1.5 K, by neutron diffraction, on a single crystal (Fobes et al., arXiv:1701.05488, 2017). In Ce the orbital moment opposes the spin and is often the larger, so the measured moment can't be compared with a calculated spin, and any nearness of the two is chance.", "The measured Néel temperature of its Ce atoms is 3.8 K, by neutron diffraction, on a single crystal (Bao et al., arXiv:cond-mat/0010196, 2000).", "The measured direction of the moments of its Ce atoms is in the basal plane, at 1.4 K, by neutron diffraction, on a single crystal (Bao et al., arXiv:cond-mat/0010196, 2000).", "The measured bulk modulus is 82.5 GPa, an adiabatic modulus, at room temperature, by resonant ultrasound spectroscopy, on a single crystal (Kumar et al., arXiv:cond-mat/0209005, 2002).", "The measured slope of the bulk modulus with pressure is 5.6, at 295 K, by high-pressure x-ray diffraction, on a powder (Kumar et al., arXiv:cond-mat/0209005, 2002).", "The measured resistivity is 23.08 μΩ cm, in the basal plane, at 300 K, by a four-probe technique, on a single crystal (Park et al., arXiv:0910.2287, 2009).", "The measured Sommerfeld coefficient is about 50 mJ/K² per mole of formula units, in a crystal that orders antiferromagnetically at 3.8 K (quoted by Chen et al., arXiv:cond-mat/0211320, 2002).", "The measured elastic constants are C₁₁ = 146.7 GPa, C₁₂ = 45.8 GPa, C₁₃ = 54 GPa, C₃₃ = 141.4 GPa, C₄₄ = 43.4 GPa and C₆₆ = 41.8 GPa, at room temperature, by resonant ultrasound spectroscopy, on a single crystal (Kumar et al., arXiv:cond-mat/0209005, 2002). In a magnet, the spins and their domains can soften a measured modulus.", "A real order can be non-collinear, or repeat over a longer distance than any of the few arrangements that are calculated.", "An ordered moment that is measured by neutrons includes the orbital part, and in an antiferromagnet is lowered by zero-point fluctuations of the spins, while a calculated one is the spin within a sphere.", "Measured: Sommerfeld coefficient 60 mJ/(K²·mol of atoms) (tetragonal, normal state).", "Measured: Sommerfeld coefficient 7.14 mJ/(K² mol of atoms) (roughly, in a crystal that orders antiferromagnetically at 3.8 K).", "Measured: Sommerfeld coefficient 57.1 mJ/(K²·mol of atoms)."], "structure": {"cell": {"a": 4.686, "c": 7.53}, "sites": [["Ce", "1a", 0, 0, 0], ["Rh", "1b", 0, 0, 0.5], ["In", "1c", 0.5, 0.5, 0], ["In", "4i", 0, 0.5, 0.3051]], "relaxed_in": "r²SCAN", "before_relaxation": {"source": "a calculated one from the Materials Project", "space_group": "P4/mmm", "cell": {"a": 4.696, "c": 7.536}, "sites": [["Ce", "1a", 0, 0, 0], ["Rh", "1b", 0, 0, 0.5], ["In", "1c", 0.5, 0.5, 0], ["In", "4i", 0, 0.5, 0.3048]]}}, "notes_on_the_results": {"notes": ["The relaxed crystal is itself among the listed phases, one from the Materials Project, and the Materials Project or the COD lists a sample in its space group."]}, "run_times": {"relaxation_and_ground_state": ["r²SCAN single point, 8 runs: from 16 s (7 atoms, 75 k-points, spin-polarised) to 7.6 min (14 atoms, 147 k-points, spin-polarised, light settings) on 4 vCPUs (AMD EPYC), summing to 21 min.", "r²SCAN single point, 4 runs (14 atoms, spin-polarised): from 38 s (144 k-points, light settings) to 2.1 min (150 k-points, light settings) on 16 vCPUs (AMD EPYC), summing to 4.7 min.", "r²SCAN relaxation (7 atoms, 256 k-points, spin-polarised, 5 steps): 2.4 min on 16 vCPUs (AMD EPYC).", "r²SCAN single point with band energies, 2 runs (14 atoms, 256 k-points, bands at 70 k-points, spin-polarised): 85 s to 4.1 min each on 16 vCPUs (AMD EPYC).", "Together these used 4.7 vCPU-hours."]}}